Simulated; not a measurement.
{"subject": "Segregation of Sb in place of Si to the Σ11 (113)[1-10] symmetric tilt boundary of CoSi2 (fluorite)", "series": ["Guests in place of Si at the Σ11 (113)[1-10] symmetric tilt boundary of CoSi2 (fluorite), in which the guest changes", "Sb in place of Si at the grain boundaries of CoSi2 (fluorite), in which the boundary changes"], "method": "Plane-wave PAW r²SCAN, at a cutoff of 510 eV, with no spin–orbit coupling, zero-point energy or entropy. The periodic cell has 180 sites and one guest for every 0.94 nm² of the boundary, 8.4 Å from its images. Its size is fixed, and its second boundary, whose atoms are held, is 12.1 Å away. The learned potential PET-MAD proposed forms at the boundary from 94 starts. r²SCAN relaxed 10 of those forms, mostly the likeliest to be lowest. The perfect crystal, in a cell of 96 sites, was searched likewise. Throughout, the perfect crystal included, the guest replaces one Si atom. It may prefer another sort of site, which isn't compared here. A guest beside a vacancy wasn't tried, and a large one may lie lower there. Relaxations ran to 0.015 eV/Å, looser than the program's default, on 4 k-points with a Gaussian smearing of 0.25 eV. Each energy is a single point on 25 k-points, at a smearing of 0.15 eV, with a search for lower electronic states, extrapolated to no smearing. In those the program solves a few k-points and interpolates to the rest, which isn't its default, and the search's trials take a coarser mesh. The other cells' meshes are about as dense. The other methods are such single points on r²SCAN's lowest structures, scaled to their own volume of CoSi2: PBEsol (390 eV, lengths × 0.9993) and RPBE (390 eV, lengths × 1.0144). Neighbours are an element's atoms up to 1.25 times as far as its nearest. A Bader charge is left out where the program warned that the basins are ill-defined. A segregation energy is a form's energy less that of the guest's lowest form in the perfect crystal, so a negative one means that the boundary binds it. Whether the guest would dissolve or precipitate isn't tested.", "known_errors": "In our tests on 6 cases in conducting compounds, twice the area moved the lowest segregation energy by 0.03 eV on average (3% of the mean size, and at most 0.05 eV), and the change in the work of separation by 0.02 eV on average (2% of the mean size, and at most 0.03 eV). Harder searches on other potentials found a form over 0.05 eV lower, in the bulk or at the boundary, in 1 of 20 random cases, and on the faces in 1 of 20. The wider cells were of NiAl, RuAl and TiN, the searches were in those, ZrN and TaN, and neither had a silicide or an antisite. ", "lab_check": "Too few measurements could be compared to pass or fail our segregation energies in conducting compounds. Against the only one, a loosely measured free energy in NiAl, r²SCAN bound the guest too strongly, by 438% of the measured size.", "clean_boundary": {"method": "r²SCAN", "crystal": "fluorite", "sigma": 11, "disorientation_deg": 50.48, "energy_J_m2": 1.024, "excess_volume_A": 0.06, "work_of_separation_J_m2": 3.26, "roomiest_hole_radius_A": 2.29, "roomiest_hole_radius_in_the_bulk_A": 2.3, "repeat_in_coincidence_cells": 2, "found_by": "A search of 2,272 trials on interatomic potentials, ranked by the learned PET-MAD, varied the grains' slide, the boundary's number of atoms and its repeat, at the crystal's composition. r²SCAN relaxed the lowest candidates, and this is the lowest of those that ended soundly, or the simplest that ties with it."}, "in_the_perfect_crystal": [{"form": "in place of Si", "r²SCAN": {"site_without_the_guest": {"neighbours": "4 Co at a mean 2.30 Å and 6 Si at a mean 2.66 Å", "Voronoi_volume_A3": 13.5}, "guest_to_neighbours_A": {"Co": [2.4, 2.4, 2.4, 2.4], "Si": [2.75, 2.75, 2.75, 2.75, 2.75, 2.75]}, "guest_Voronoi_volume_A3": 15.0, "largest_move_of_the_host_A": 0.1, "guest_Bader_charge_e": 0.32}}], "at_the_boundary": [{"form": "in place of Si, 1.5 Å from the plane", "such_places_per_nm2": 2.13, "r²SCAN": {"site_without_the_guest": {"neighbours": "4 Co at a mean 2.42 Å and 6 Si at a mean 2.67 Å", "Voronoi_volume_A3": 14.2}, "guest_to_neighbours_A": {"Co": [2.47, 2.55, 2.59, 2.62], "Si": [2.69, 2.77, 2.78, 2.81, 2.93, 3.12]}, "guest_Voronoi_volume_A3": 16.9, "largest_move_of_the_host_A": 0.33, "segregation_energy_eV": -0.62}}, {"form": "in place of Si, 1.4 Å from the plane", "such_places_per_nm2": 2.13, "r²SCAN": {"site_without_the_guest": {"neighbours": "4 Co at a mean 2.41 Å and 6 Si at a mean 2.69 Å", "Voronoi_volume_A3": 14.2}, "guest_to_neighbours_A": {"Co": [2.47, 2.54, 2.54, 2.59], "Si": [2.71, 2.74, 2.78, 2.8, 2.95, 3.13]}, "guest_Voronoi_volume_A3": 16.7, "largest_move_of_the_host_A": 0.3, "segregation_energy_eV": -0.61}}, {"form": "in place of Si, on the plane (the roomiest site)", "such_places_per_nm2": 2.13, "r²SCAN": {"site_without_the_guest": {"neighbours": "4 Co at a mean 2.33 Å and 6 Si at a mean 2.74 Å", "Voronoi_volume_A3": 14.8}, "guest_to_neighbours_A": {"Co": [2.44, 2.47, 2.47, 2.53], "Si": [2.74, 2.82, 2.88, 2.9, 2.95, 2.98]}, "guest_Voronoi_volume_A3": 17.2, "largest_move_of_the_host_A": 0.35, "segregation_energy_eV": -0.51}}, {"form": "in place of Si, on the plane", "such_places_per_nm2": 2.13, "r²SCAN": {"site_without_the_guest": {"neighbours": "4 Co at a mean 2.33 Å and 6 Si at a mean 2.73 Å", "Voronoi_volume_A3": 14.7}, "guest_to_neighbours_A": {"Co": [2.43, 2.45, 2.47, 2.53], "Si": [2.73, 2.8, 2.88, 2.9, 2.92, 2.96]}, "guest_Voronoi_volume_A3": 17.0, "largest_move_of_the_host_A": 0.34, "guest_Bader_charge_e": 0.27, "segregation_energy_eV": -0.4}}, {"form": "in place of Si, 1.5 Å from the plane", "such_places_per_nm2": 2.13, "r²SCAN": {"site_without_the_guest": {"neighbours": "4 Co at a mean 2.38 Å and 6 Si at a mean 2.69 Å", "Voronoi_volume_A3": 13.7}, "guest_to_neighbours_A": {"Co": [2.43, 2.52, 2.52, 2.57], "Si": [2.68, 2.69, 2.78, 2.79, 3.02, 3.09]}, "guest_Voronoi_volume_A3": 15.9, "largest_move_of_the_host_A": 0.26, "segregation_energy_eV": -0.36}}, {"form": "in place of Si, 2.3 Å from the plane", "such_places_per_nm2": 2.13, "r²SCAN": {"site_without_the_guest": {"neighbours": "4 Co at a mean 2.37 Å and 6 Si at a mean 2.66 Å", "Voronoi_volume_A3": 13.8}, "guest_to_neighbours_A": {"Co": [2.41, 2.42, 2.44, 2.6], "Si": [2.67, 2.71, 2.72, 2.83, 2.84, 2.86]}, "guest_Voronoi_volume_A3": 15.5, "largest_move_of_the_host_A": 0.16, "guest_Bader_charge_e": 0.3, "segregation_energy_eV": -0.14}}, {"form": "in place of Si, 1.1 Å from the plane (the tightest site)", "such_places_per_nm2": 2.13, "r²SCAN": {"site_without_the_guest": {"neighbours": "4 Co at a mean 2.34 Å and 6 Si at a mean 2.54 Å", "Voronoi_volume_A3": 12.1}, "guest_to_neighbours_A": {"Co": [2.36, 2.39, 2.54, 2.69], "Si": [2.43, 2.59, 2.61, 2.79, 2.9, 2.92]}, "guest_Voronoi_volume_A3": 14.4, "largest_move_of_the_host_A": 0.27, "guest_Bader_charge_e": -0.11, "segregation_energy_eV": 1.05}}], "lowest_form": {"segregation_energy_eV": {"r²SCAN": -0.62, "PBEsol": -0.58, "RPBE": -0.64}, "agreement": "The methods agree on the sign. In r²SCAN, PBEsol and RPBE the boundary binds the guest. They span 0.06 eV, or 9% of the largest."}, "cohesion": {"method": "The cell is parted at the weakest cut that was found for the clean boundary (others may be as weak) by 13 Å of vacuum, with a dipole correction, and relaxed. The change in the work of separation is the guest's energy on the faces less that in its lowest form at the boundary (Rice and Wang's measure), so a positive one strengthens it and a negative one embrittles it. This is ideal brittle parting, with no plasticity, and it matters only as far as the guest gathers there. r²SCAN relaxed 4 of the potential's forms on the faces.", "lab_check": "Too few measurements could be compared to pass or fail our changes to cohesion in conducting compounds. r²SCAN had the right sign for 0 of 2 guests that mechanical tests find to strengthen NiAl's boundaries, or for 2 of 2 with the guest left where the cut finds it. No other compound was checked.", "doubts": ["Some of these results are doubtful; see the notes after them."], "with_the_guest_in_its_lowest_form_on_or_just_under_either_face": {"form": "in place of Si, 0.5 Å beyond the outermost plane of a face that ends in Co and Si", "r²SCAN": {"site_without_the_guest": {"neighbours": "2 Co at a mean 2.34 Å and 3 Si at a mean 2.51 Å"}, "guest_off_that_site_A": 0.47, "guest_to_neighbours_A": {"Co": [2.54, 2.67], "Si": [2.71, 2.75, 3.01]}, "largest_move_of_the_host_A": 0.17, "guest_Bader_charge_e": 0.03, "change_in_work_function_eV": -0.16, "segregation_energy_eV": -2.75}, "change_in_work_of_separation_eV_per_guest": {"r²SCAN": -2.13, "PBEsol": -2.02, "RPBE": -1.92}, "at_this_coverage": {"r²SCAN": {"J_m2": -0.36, "percent_of_the_clean_work": -11.2}}, "agreement": "The methods agree on the sign. In r²SCAN, PBEsol and RPBE it lowers the work of separation of the boundary. They span 0.21 eV, or 10% of the largest."}, "with_the_guest_left_where_that_cut_finds_it": {"form": "in place of Si, 0.9 Å beneath the outermost plane of a face that ends in Co and Si, though open to the vacuum", "r²SCAN": {"site_without_the_guest": {"neighbours": "3 Co at a mean 2.31 Å and 5 Si at a mean 2.63 Å"}, "guest_off_that_site_A": 0.71, "guest_to_neighbours_A": {"Co": [2.45, 2.69, 2.75], "Si": [2.67, 2.7, 2.85, 3.06]}, "largest_move_of_the_host_A": 0.31, "guest_Bader_charge_e": 0.13, "change_in_work_function_eV": -0.05, "segregation_energy_eV": -1.68}, "change_in_work_of_separation_eV_per_guest": {"r²SCAN": -1.06, "PBEsol": -1.01, "RPBE": -0.96}, "at_this_coverage": {"r²SCAN": {"J_m2": -0.18, "percent_of_the_clean_work": -5.6}}, "agreement": "The methods agree on the sign. In r²SCAN, PBEsol and RPBE it lowers the work of this parting, which isn't the easiest. They span 0.10 eV, or 9% of the largest."}, "notes_on_the_results": {"doubts": ["In r²SCAN, on the faces, the cell without the guest is magnetic, which may be an artefact.", "So its faces are metastable, and the value of a guest that disturbs them is unsure by up to about 0.6 eV."]}}, "structure": {"about": "The lowest form at the boundary, relaxed in r²SCAN, in Å, from the guest outwards. The boundary is normal to z.", "cell": [[9.397, 6.233, 0.0], [-5.638, 6.233, 0.0], [0.0, 0.0, 24.167]], "atoms": "Sb 0.00 0.00 0.00; Co -0.03 -0.90 -2.30; Co 2.00 -0.38 1.53; Co -2.03 -0.43 1.54; Co -0.05 2.53 -0.69; Si -1.95 1.84 0.28; Si 1.86 -1.56 -1.33; Si -1.90 -1.57 -1.28; Si 1.90 2.06 0.29; Si -0.02 0.07 2.93; Si -0.03 1.39 -2.79; Si 1.88 1.75 2.51; Si -1.93 1.69 2.54; Si 1.98 -2.76 1.43; Si 3.67 0.27 -0.21; Si -0.17 3.47 1.42; Si -2.06 -2.81 1.42; Si -0.04 -3.20 -2.01; Si -3.79 0.25 -0.23; Si 1.87 -0.28 -3.53; Si -1.92 -0.29 -3.53; Si 1.85 3.10 -1.99; Si -1.87 3.04 -2.05; Co -0.04 2.39 3.42; Co 3.70 -1.98 0.05; Co 1.88 -3.72 -0.75; Co -3.75 -1.99 0.05; Co -1.94 -3.77 -0.72; Si -0.02 -4.31 0.24; Si 1.86 -1.53 3.71; Si -1.91 -1.58 3.70; Co 3.76 -0.85 -2.24; Co -3.80 -0.87 -2.25; Co 3.77 2.55 -0.73; Si 3.76 0.10 2.94; Si -0.03 -2.00 -4.33; Co 1.85 1.97 -3.96; Si -3.82 0.09 2.92; Co -1.91 1.95 -4.01; Si 3.74 1.40 -2.78; Si -3.78 1.38 -2.79; Si 0.04 4.82 -1.02; Co -0.03 -1.00 4.90; Si -0.01 -4.48 2.48; Si -3.80 -3.19 -2.06; Si 3.89 3.49 1.41; Co -1.91 -3.89 3.41; Si -0.03 1.26 5.44; Co 3.76 2.44 3.44; Co -3.78 2.42 3.45; Si -0.04 -3.26 4.66; Co 5.55 -0.41 1.35; Co -5.59 -0.36 1.30; Si -0.02 2.52 -5.18; Si 1.85 2.98 4.66; Co -0.03 -4.29 -3.98; Si -1.90 2.98 4.68; Si 5.61 1.74 0.23; Si -1.92 -4.86 -2.78; Si -0.02 4.68 3.68; Co 1.86 -1.41 -5.49; Si -5.73 -1.40 -1.04; Co -1.91 -1.41 -5.50; Si 3.74 -1.98 -4.31; Si -3.79 -1.99 -4.32; Co 1.85 5.38 -2.21; Co 3.75 -0.98 4.91; Co -3.79 -0.99 4.90; Si 1.85 4.26 -4.29; Si 1.85 0.86 -5.99; Si -1.90 0.84 -6.01; Si 5.61 1.69 2.50; Si -1.89 -6.12 -0.10; Si 1.86 -0.42 6.12; Si -1.91 -0.44 6.15; Si 5.62 -0.30 -3.49; Si 1.85 -3.71 -5.18; Si -1.90 -3.72 -5.19; Si -5.67 -0.31 -3.49; Si 3.74 1.28 5.43; Si -0.02 -0.84 -6.68; Si -3.78 1.27 5.44; Si -3.76 -3.26 4.68; Si 3.73 2.53 -5.18; Si -5.66 -1.52 3.68; Si -1.89 -6.22 2.75; Co 1.85 1.83 6.63; Co -1.90 1.82 6.64; Co 5.61 1.94 -4.01; Si -0.03 -2.11 6.95; Co -0.02 4.83 -5.48; Co 1.85 5.26 4.83; Co -0.02 1.41 -7.27; Si -1.90 -4.97 5.44; Si 3.74 -0.84 -6.69; Si -3.79 -0.84 -6.69; Co -0.03 -4.41 6.64; Co -5.67 -1.40 -5.48; Si 1.84 -2.55 -7.45; Si -1.90 -2.55 -7.46; Si 3.74 -2.11 6.95; Si -0.02 2.39 7.82; Si -3.78 -2.11 6.95; Co 3.73 1.41 -7.24; Si 5.62 0.84 -6.01; Si 1.85 4.14 6.93; Co -3.79 1.41 -7.25; Si -5.67 0.85 -6.00; Si -0.01 3.68 -7.45; Si 5.63 -0.43 6.14; Si -5.67 -0.42 6.11; Co 1.86 -1.53 8.11; Co -1.91 -1.55 8.16; Si 1.85 5.40 -6.68; Si 1.86 0.72 8.62; Si -1.91 0.71 8.63; Si -1.90 1.96 -8.44; Si 1.85 1.99 -8.44; Co 5.62 1.82 6.64; Co -0.02 -1.93 -8.70; Si -1.90 -3.84 7.82; Co -1.90 -4.83 -7.28; Si 3.73 2.40 7.81; Si -3.78 2.40 7.81; Si 3.72 3.68 -7.44; Si -0.04 0.40 -9.34; Si -0.02 -0.98 9.33; Co -0.02 4.69 8.15; Si -0.03 -4.24 -8.44; Co 3.73 -1.99 -8.67; Co -3.79 -1.99 -8.67; Si 1.87 -1.25 -9.59; Co 1.86 4.30 -8.69; Si -1.92 -1.32 -9.62; Co -0.02 1.26 9.88; Si 3.74 0.35 -9.23; Si -3.77 0.35 -9.23; Co -5.67 -1.53 8.11; Si 3.73 -0.98 9.33; Si -3.79 -0.98 9.33; Si 5.61 0.71 8.63; Si 5.61 1.96 -8.44; Si -5.66 0.71 8.63; Si 1.85 -2.65 10.05; Co 3.73 1.27 9.88; Si -1.90 -2.69 10.12; Co -3.78 1.27 9.88; Si -0.02 3.54 10.11; Si -0.04 4.91 -9.62; Si 1.86 5.26 9.34; Co 1.92 0.85 -10.75; Co -1.98 0.79 -10.79; Si 0.10 -3.01 -10.69; Si -1.91 -5.83 -9.34; Si -5.65 -1.25 -9.59; Co -1.90 -4.98 9.88; Si 3.73 3.58 10.05; Si -2.03 3.19 -10.68; Si 1.98 3.22 -10.69; Si -1.83 1.82 11.05; Si 1.77 1.84 11.07; Co 0.00 -2.08 11.38; Si -3.91 -3.04 -10.68; Si -0.10 -4.39 11.07; Si -0.04 0.29 11.97; Si 1.85 -1.35 -11.85; Si -1.91 -1.51 -11.85; Co 3.70 -2.13 11.37; Co -5.60 0.85 -10.75; Co 5.54 0.79 -10.79; Co -3.81 -2.13 11.37; Co 1.88 4.16 11.38; Si 3.76 0.15 11.85; Si -3.76 0.15 11.85; Si 5.69 1.82 11.05; Si -0.03 4.72 -11.85; Co 3.73 2.42 -12.04; Co -3.79 2.42 -12.04; Si -5.66 -1.35 -11.85; Si -1.92 -5.94 11.97"}, "run_times": ["relaxations with the learned potential PET-MAD, which propose the guest's sites, 3 runs (96 to 180 atoms): 59 to 599 s each on 16 vCPUs (AMD EPYC, Intel Xeon).", "r²SCAN relaxation, 14 runs (96 to 180 atoms): 70 to 840 s each on 8 vCPUs (AMD EPYC, AMD EPYC 9755, Intel Xeon).", "r²SCAN single point, with a search for lower electronic states, in the DFT code, 2 runs (96 atoms): 396 to 477 s each on 8 vCPUs (AMD EPYC).", "PBEsol stresses of the perfect crystal, for its lattice, in the DFT code (3 atoms): 6 s on 16 vCPUs (AMD EPYC).", "PBEsol single point, with a search for lower electronic states, in the DFT code, 2 runs (96 atoms): 176 to 324 s each on 8 vCPUs (AMD EPYC, Intel Xeon).", "RPBE stresses of the perfect crystal, for its lattice, in the DFT code (3 atoms): 6 s on 16 vCPUs (AMD EPYC).", "RPBE single point, with a search for lower electronic states, in the DFT code, 2 runs (96 atoms): 163 to 183 s each on 8 vCPUs (AMD EPYC).", "r²SCAN single point, with a search for lower electronic states, in the DFT code, 3 runs (180 atoms): 58 to 111 s each on one H200.", "r²SCAN single point, with a search for lower electronic states, in the DFT code, 7 runs (180 atoms): 764 to 2,461 s each on 16 vCPUs (AMD EPYC, Intel Xeon).", "PBEsol single point, with a search for lower electronic states, in the DFT code (180 atoms): 341 s on 16 vCPUs (AMD EPYC).", "PBEsol single point, with a search for lower electronic states, in the DFT code, 2 runs (180 atoms): 21 to 32 s each on one H200.", "RPBE single point, with a search for lower electronic states, in the DFT code (180 atoms): 373 s on 16 vCPUs (Intel Xeon).", "RPBE single point, with a search for lower electronic states, in the DFT code (180 atoms): 23 s on one H200.", "r²SCAN relaxation, 2 runs (180 atoms): 28 to 31 s each on one H100.", "r²SCAN relaxation, 5 runs (180 atoms): 484 to 1,215 s each on 16 vCPUs (AMD EPYC, Intel Xeon).", "r²SCAN relaxation (180 atoms): 16 s on one H200.", "r²SCAN single point, with a search for lower electronic states, in the DFT code, in which at least one calculation stopped for want of memory, 2 runs: 546 to 639 s each on 32 vCPUs (AMD EPYC 9755).", "r²SCAN single point, with a search for lower electronic states, in the DFT code, 3 runs (180 atoms): 97 to 105 s each on one H100.", "PBEsol single point, with a search for lower electronic states, in the DFT code, 2 runs (180 atoms): 34 to 35 s each on one H100.", "RPBE single point, with a search for lower electronic states, in the DFT code, 3 runs (180 atoms): 41 to 44 s each on one H100."]}